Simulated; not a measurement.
{"formula": "Ca3Au4Sb2", "space_group": "C2/m", "property": "Bader charges", "method": {"name": "r²SCAN, with Bader's analysis of the density", "program": "our DFT code", "known_error": "In our tests on over 100 crystals, our DFT code's and VASP's mean charges of an element differed by 0.01 e in the median, and by about 0.3 e at most, in perchlorates, where our DFT code's match a calculation with all the electrons."}, "notes": ["Sites are numbered by element in the order of the structure's list, and are given only where an element's atoms differ by 0.05 e or more.", "A Bader charge is not an oxidation state: in a salt it's usually smaller, and in an alloy it also counts how the atoms share the space.", "Our own script averages the atoms' charges, and gives any maximum of the density on a bond between two like atoms of a non-metal or metalloid to those atoms.", "Electrons between the atoms, as in an electride, count as an atom's unless the density has a maximum there.", "The values leave out spin–orbit coupling."], "values": {"mean_charges_e": {"Ca": 1.47, "Au": -0.83, "Sb": -0.54}, "charges_of_unlike_sites_e": {"Au1": -0.87, "Au2": -0.8}, "mean_basin_volumes_Å3": {"Ca": 14.2, "Au": 28.6, "Sb": 31.6}}, "structure": {"cell": {"a": 11.281, "b": 4.608, "c": 9.093, "beta": 111.33}, "sites": [["Ca", "2a", 0, 0, 0], ["Ca", "4i", 0.3382, 0, 0.3308], ["Au", "4i", 0.0549, 0, 0.3907], ["Au", "4i", 0.2791, 0, 0.9437], ["Sb", "4i", 0.3884, 0, 0.7218]], "relaxed_in": "r²SCAN", "starting_structure": "a calculated one from the Alexandria database"}, "ground_state": {"method": "r²SCAN", "program": "our DFT code", "energy_above_hull_meV_per_atom": 23, "magnetic_order": "none"}, "run_times": {"this_property": ["Our DFT code, r²SCAN single point with Bader charges (9 atoms, 480 k-points): 17 s on 16 vCPUs (AMD EPYC)."]}}